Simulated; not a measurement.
{"formula": "ErOF", "space_group": "R-3m", "property": "elastic stiffness", "method": {"name": "r²SCAN, from the stresses under strains of about 1% with the atoms relaxed, at 0 K", "program": "our DFT code", "known_error": "In our tests of r²SCAN on semiconductors and insulators without moments, the bulk modulus was typically 6% from the measured one (167 crystals), and the shear modulus 4%, mostly too high (57)."}, "notes": ["The constants are the independent ones, in Voigt's notation, with x along a and y in the plane of a and b.", "The first three moduli are a polycrystal's, as Hill's means of Reuss's and Voigt's bounds, and they give the sound speeds and the Debye temperature. The hydrostatic bulk modulus is a single crystal's, in the limit of zero pressure. The minimum conductivity is Cahill's estimate of what vibrations alone would carry in the same solid fully disordered, at high temperature, and isn't the crystal's.", "An elastically stable crystal can still have unstable vibrations.", "With 4f held in the core, any softening from those electrons' order or their response to a strain is left out. In our tests on 19 such crystals of trivalent lanthanides, eight of them elements, the bulk modulus was typically 4% from the measured one.", "The remaining notes are on the crystal's structure and ground state.", "Er is calculated as trivalent, with its 4f electrons held in the core, so their moment and levels are left out. Its PAW file is pslibrary's, regenerated with an added f projector that was set by agreement with VASP.", "The gap in r²SCAN is usually too narrow, but the 4f levels that are left out, above all Pr's and Tb's, can really lie inside a wide gap, and make the real one narrower still."], "structure": {"cell": {"a": 3.745, "c": 18.623}, "sites": [["Er", "6c", 0, 0, 0.2416], ["O", "6c", 0, 0, 0.1212], ["F", "6c", 0, 0, 0.3695]], "relaxed_in": "r²SCAN", "starting_structure": "a calculated one from the Materials Project"}, "values": {"bulk_modulus_GPa": 160, "shear_modulus_GPa": 75.5, "young_modulus_GPa": 196, "poisson_ratio": 0.3, "elastically_stable": true, "elastic_constants_GPa": {"C11": 266, "C12": 115, "C13": 111, "C33": 234, "C44": 91.7, "C14": 30.2}, "density_g_per_cm3": 8.91, "hydrostatic_bulk_modulus_GPa": 159, "bulk_modulus_bounds_GPa": [159, 160], "shear_modulus_bounds_GPa": [70.8, 80.2], "universal_anisotropy_index": 0.67, "bulk_over_shear_modulus": 2.12, "young_moduli_along_x_y_z_GPa": [177, 177, 168], "linear_compressibilities_along_x_y_z_per_TPa": [1.9, 1.9, 2.46], "longitudinal_sound_speed_km_per_s": 5.41, "transverse_sound_speed_km_per_s": 2.91, "mean_sound_speed_km_per_s": 3.25, "debye_temperature_K": 416, "minimum_lattice_thermal_conductivity_W_per_m_K": 1.2}, "measured": ["Measured on ErOF (phase not stated): density 8.65 g/cm³."], "ground_state": {"method": "r²SCAN", "program": "our DFT code", "energy_above_hull_meV_per_atom": 0, "magnetic_order_without_4f_moments": "none"}, "run_times": {"this_property": ["Our DFT code, r²SCAN relaxation in a fixed cell for the elastic constants, 4 runs (6 atoms, 256 k-points): from 14 s (4 steps) to 19 s (5 steps) on 4 vCPUs (AMD EPYC), summing to 64 s."]}}